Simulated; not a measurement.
{"series": "Dopants on 1.56% of the Ge sites of Ge (6.8×10²⁰ cm⁻³)", "what_changes": "the dopant", "about": "These values are gathered from the members' own records, and the series may have further members that aren't given here. A pair of members is compared in the methods that have both. The methods disagree on it if two put it in opposite orders, each by more than any stated margin, and it's otherwise too close to tell if one is within that margin. Signs are counted likewise. A percentage is null where the mean size is within the margin. Agreement between methods doesn't show that they're right.", "quantities": [{"quantity": "free electrons for each dopant, with holes negative", "methods_and_checks": ["Plane-wave PAW calculations in VASP 6.6.1 (our patched build) of ordered supercells with the undoped lattice, on r²SCAN's structures (with rVV10 in a layered host), with no spin–orbit coupling. Our own script unfolds their bands onto the host's."], "members": [{"member": "Be", "note": "In HSE06, r²SCAN and TASK the undoped host has a valley further into the gap than the edge that is followed.", "HSE06": -2.0, "r²SCAN": -2.0, "TASK": -2.0, "LAK": -2.0}, {"member": "B", "note": "In HSE06, r²SCAN and TASK the undoped host has a valley further into the gap than the edge that is followed.", "HSE06": -1.0, "r²SCAN": -1.0, "TASK": -1.0, "LAK": -1.0}, {"member": "C", "note": "In HSE06, r²SCAN, TASK and LAK other states lie between the host's edges, so the cell's own gap is narrower. In HSE06, r²SCAN and TASK the undoped host has a valley further into the gap than the edge that is followed.", "HSE06": 0.0, "r²SCAN": 0.0, "TASK": 0.0, "LAK": 0.0}, {"member": "N", "note": "In HSE06, r²SCAN, TASK and LAK a band edge isn't well defined. In HSE06, r²SCAN and TASK the undoped host has a valley further into the gap than the edge that is followed.", "HSE06": 0.0, "r²SCAN": 0.0, "TASK": 0.0, "LAK": 0.0}, {"member": "O", "note": "It lowers its site's symmetry to the point group mm2. Another site or form lies close, and the other methods might prefer it. In r²SCAN and TASK its carriers are neither clearly free nor clearly bound. In HSE06, r²SCAN, TASK and LAK a band edge isn't well defined. In HSE06, r²SCAN and TASK the undoped host has a valley further into the gap than the edge that is followed.", "HSE06": 0.0, "LAK": 0.0}, {"member": "Mg", "note": "In HSE06, r²SCAN, TASK and LAK its effect on the Fermi level is uncertain. In HSE06, r²SCAN and TASK the undoped host has a valley further into the gap than the edge that is followed. In HSE06, r²SCAN, TASK and LAK it mixes so much with the band that its mass is rough.", "HSE06": -2.0, "r²SCAN": -2.0, "TASK": -2.0, "LAK": -2.0}, {"member": "Al", "note": "In HSE06, r²SCAN and TASK the undoped host has a valley further into the gap than the edge that is followed.", "HSE06": -1.0, "r²SCAN": -1.0, "TASK": -1.0, "LAK": -1.0}, {"member": "Si", "note": "In TASK other states lie between the host's edges, so the cell's own gap is narrower. In HSE06, r²SCAN and TASK the undoped host has a valley further into the gap than the edge that is followed.", "HSE06": 0.0, "r²SCAN": 0.0, "TASK": 0.0, "LAK": 0.0}, {"member": "P", "note": "In HSE06, r²SCAN and TASK the undoped host has a valley further into the gap than the edge that is followed.", "HSE06": 1.0, "r²SCAN": 1.0, "TASK": 1.0, "LAK": 1.0}, {"member": "S", "note": "In HSE06, r²SCAN, TASK and LAK its carriers are neither clearly free nor clearly bound. In HSE06 a band edge isn't well defined. In HSE06, r²SCAN and TASK the undoped host has a valley further into the gap than the edge that is followed."}, {"member": "Ti", "note": "In HSE06, r²SCAN and LAK other states lie between the host's edges, so the cell's own gap is narrower. In HSE06 and r²SCAN the undoped host has a valley further into the gap than the edge that is followed.", "HSE06": 0.0, "r²SCAN": 0.0, "LAK": 0.0}, {"member": "V", "note": "In HSE06, r²SCAN, TASK and LAK it has a moment. In HSE06, r²SCAN and TASK the undoped host has a valley further into the gap than the edge that is followed.", "HSE06": -1.0, "r²SCAN": -1.0, "TASK": -1.0, "LAK": -1.0}, {"member": "Mn", "note": "In HSE06, r²SCAN, TASK and LAK it has a moment. In HSE06, r²SCAN, TASK and LAK its carriers are neither clearly free nor clearly bound. In HSE06, r²SCAN, TASK and LAK a band edge isn't well defined. In HSE06, r²SCAN and TASK the undoped host has a valley further into the gap than the edge that is followed."}, {"member": "Zn", "note": "In HSE06, r²SCAN, TASK and LAK its effect on the Fermi level is uncertain. In HSE06, r²SCAN and TASK the undoped host has a valley further into the gap than the edge that is followed.", "HSE06": -2.0, "r²SCAN": -2.0, "TASK": -2.0, "LAK": -2.0}, {"member": "Ga", "note": "In HSE06, r²SCAN and TASK the undoped host has a valley further into the gap than the edge that is followed.", "HSE06": -1.0, "r²SCAN": -1.0, "TASK": -1.0, "LAK": -1.0}, {"member": "As", "note": "In HSE06, r²SCAN and TASK the undoped host has a valley further into the gap than the edge that is followed.", "HSE06": 1.0, "r²SCAN": 1.0, "TASK": 1.0, "LAK": 1.0}, {"member": "Se", "note": "In HSE06, r²SCAN, TASK and LAK its carriers are neither clearly free nor clearly bound. In HSE06 a band edge isn't well defined. In HSE06, r²SCAN and TASK the undoped host has a valley further into the gap than the edge that is followed."}, {"member": "Cd", "note": "In HSE06, r²SCAN, TASK and LAK its effect on the Fermi level is uncertain. In HSE06, r²SCAN and TASK the undoped host has a valley further into the gap than the edge that is followed. In HSE06, r²SCAN, TASK and LAK it mixes so much with the band that its mass is rough.", "HSE06": -2.0, "r²SCAN": -2.0, "TASK": -2.0, "LAK": -2.0}, {"member": "In", "note": "In HSE06, r²SCAN and TASK the undoped host has a valley further into the gap than the edge that is followed.", "HSE06": -1.0, "r²SCAN": -1.0, "TASK": -1.0, "LAK": -1.0}, {"member": "Sn", "note": "In HSE06, r²SCAN and TASK other states lie between the host's edges, so the cell's own gap is narrower. In HSE06, r²SCAN and TASK the undoped host has a valley further into the gap than the edge that is followed.", "HSE06": 0.0, "r²SCAN": 0.0, "TASK": 0.0, "LAK": 0.0}, {"member": "Sb", "note": "In HSE06, r²SCAN and TASK the undoped host has a valley further into the gap than the edge that is followed.", "HSE06": 1.0, "r²SCAN": 1.0, "TASK": 1.0, "LAK": 1.0}, {"member": "Te", "note": "In HSE06, r²SCAN and TASK the undoped host has a valley further into the gap than the edge that is followed.", "HSE06": 2.0, "r²SCAN": 2.0, "TASK": 2.0, "LAK": 2.0}, {"member": "Tl", "note": "In HSE06, r²SCAN and TASK the undoped host has a valley further into the gap than the edge that is followed.", "HSE06": -1.0, "r²SCAN": -1.0, "TASK": -1.0, "LAK": -1.0}, {"member": "Pb", "note": "In HSE06, r²SCAN and TASK other states lie between the host's edges, so the cell's own gap is narrower. In HSE06, r²SCAN and TASK the undoped host has a valley further into the gap than the edge that is followed.", "HSE06": 0.0, "r²SCAN": 0.0, "TASK": 0.0, "LAK": 0.0}, {"member": "Bi", "note": "In HSE06, r²SCAN and TASK the undoped host has a valley further into the gap than the edge that is followed.", "HSE06": 1.0, "r²SCAN": 1.0, "TASK": 1.0, "LAK": 1.0}], "agreement": {"margin": 0.15, "all methods": {"on_each_member's_sign": {"agree": 15, "disagree": 0, "too_close_to_tell": 7}, "on_each_pair's_order": {"agree": 183, "disagree": 0, "too_close_to_tell": 48}}, "LAK against HSE06": {"on_each_member's_sign": {"agree": 15, "disagree": 0, "too_close_to_tell": 7}, "on_each_pair's_order": {"agree": 183, "disagree": 0, "too_close_to_tell": 48}, "mean_difference": 0.0, "mean_absolute_difference_as_percent_of_the_mean_size": 0.0, "mean_absolute_difference_in_changes_between_members_as_percent_of_their_mean_size": 0.0}, "r²SCAN against HSE06": {"on_each_member's_sign": {"agree": 15, "disagree": 0, "too_close_to_tell": 6}, "on_each_pair's_order": {"agree": 168, "disagree": 0, "too_close_to_tell": 42}, "mean_difference": 0.0, "mean_absolute_difference_as_percent_of_the_mean_size": 0.0, "mean_absolute_difference_in_changes_between_members_as_percent_of_their_mean_size": 0.0}, "TASK against HSE06": {"on_each_member's_sign": {"agree": 15, "disagree": 0, "too_close_to_tell": 5}, "on_each_pair's_order": {"agree": 153, "disagree": 0, "too_close_to_tell": 37}, "mean_difference": 0.0, "mean_absolute_difference_as_percent_of_the_mean_size": 0.0, "mean_absolute_difference_in_changes_between_members_as_percent_of_their_mean_size": 0.0}}}, {"quantity": "the gap between the cell's own filled and empty bands, at the undoped lattice, in eV", "methods_and_checks": ["Plane-wave PAW calculations in VASP 6.6.1 (our patched build) of ordered supercells with the undoped lattice, on r²SCAN's structures (with rVV10 in a layered host), with no spin–orbit coupling. Our own script unfolds their bands onto the host's. It's over the k-points that were run, and counts the dopant's own bands. It's negative where they overlap, and isn't given where the carriers are clearly free or a band is partly filled."], "members": [{"member": "Be", "note": "In HSE06, r²SCAN and TASK the undoped host has a valley further into the gap than the edge that is followed."}, {"member": "B", "note": "In HSE06, r²SCAN and TASK the undoped host has a valley further into the gap than the edge that is followed."}, {"member": "C", "note": "In HSE06, r²SCAN, TASK and LAK other states lie between the host's edges, so the cell's own gap is narrower. In HSE06, r²SCAN and TASK the undoped host has a valley further into the gap than the edge that is followed.", "HSE06": 0.194, "r²SCAN": 0.0, "TASK": 0.16, "LAK": 0.205}, {"member": "N", "note": "In HSE06, r²SCAN, TASK and LAK a band edge isn't well defined. In HSE06, r²SCAN and TASK the undoped host has a valley further into the gap than the edge that is followed."}, {"member": "O", "note": "It lowers its site's symmetry to the point group mm2. Another site or form lies close, and the other methods might prefer it. In r²SCAN and TASK its carriers are neither clearly free nor clearly bound. In HSE06, r²SCAN, TASK and LAK a band edge isn't well defined. In HSE06, r²SCAN and TASK the undoped host has a valley further into the gap than the edge that is followed.", "HSE06": 0.08, "r²SCAN": -0.111, "TASK": -0.068, "LAK": 0.011}, {"member": "Mg", "note": "In HSE06, r²SCAN, TASK and LAK its effect on the Fermi level is uncertain. In HSE06, r²SCAN and TASK the undoped host has a valley further into the gap than the edge that is followed. In HSE06, r²SCAN, TASK and LAK it mixes so much with the band that its mass is rough."}, {"member": "Al", "note": "In HSE06, r²SCAN and TASK the undoped host has a valley further into the gap than the edge that is followed."}, {"member": "Si", "note": "In TASK other states lie between the host's edges, so the cell's own gap is narrower. In HSE06, r²SCAN and TASK the undoped host has a valley further into the gap than the edge that is followed.", "HSE06": 0.717, "r²SCAN": 0.412, "TASK": 0.739, "LAK": 0.755}, {"member": "P", "note": "In HSE06, r²SCAN and TASK the undoped host has a valley further into the gap than the edge that is followed."}, {"member": "S", "note": "In HSE06, r²SCAN, TASK and LAK its carriers are neither clearly free nor clearly bound. In HSE06 a band edge isn't well defined. In HSE06, r²SCAN and TASK the undoped host has a valley further into the gap than the edge that is followed.", "HSE06": 0.016, "TASK": -0.217, "LAK": -0.113}, {"member": "Ti", "note": "In HSE06, r²SCAN and LAK other states lie between the host's edges, so the cell's own gap is narrower. In HSE06 and r²SCAN the undoped host has a valley further into the gap than the edge that is followed.", "HSE06": 0.862, "r²SCAN": 0.544, "LAK": 0.738}, {"member": "V", "note": "In HSE06, r²SCAN, TASK and LAK it has a moment. In HSE06, r²SCAN and TASK the undoped host has a valley further into the gap than the edge that is followed."}, {"member": "Mn", "note": "In HSE06, r²SCAN, TASK and LAK it has a moment. In HSE06, r²SCAN, TASK and LAK its carriers are neither clearly free nor clearly bound. In HSE06, r²SCAN, TASK and LAK a band edge isn't well defined. In HSE06, r²SCAN and TASK the undoped host has a valley further into the gap than the edge that is followed.", "HSE06": -0.494}, {"member": "Zn", "note": "In HSE06, r²SCAN, TASK and LAK its effect on the Fermi level is uncertain. In HSE06, r²SCAN and TASK the undoped host has a valley further into the gap than the edge that is followed."}, {"member": "Ga", "note": "In HSE06, r²SCAN and TASK the undoped host has a valley further into the gap than the edge that is followed."}, {"member": "As", "note": "In HSE06, r²SCAN and TASK the undoped host has a valley further into the gap than the edge that is followed."}, {"member": "Se", "note": "In HSE06, r²SCAN, TASK and LAK its carriers are neither clearly free nor clearly bound. In HSE06 a band edge isn't well defined. In HSE06, r²SCAN and TASK the undoped host has a valley further into the gap than the edge that is followed.", "HSE06": -0.018, "TASK": -0.266, "LAK": -0.148}, {"member": "Cd", "note": "In HSE06, r²SCAN, TASK and LAK its effect on the Fermi level is uncertain. In HSE06, r²SCAN and TASK the undoped host has a valley further into the gap than the edge that is followed. In HSE06, r²SCAN, TASK and LAK it mixes so much with the band that its mass is rough."}, {"member": "In", "note": "In HSE06, r²SCAN and TASK the undoped host has a valley further into the gap than the edge that is followed."}, {"member": "Sn", "note": "In HSE06, r²SCAN and TASK other states lie between the host's edges, so the cell's own gap is narrower. In HSE06, r²SCAN and TASK the undoped host has a valley further into the gap than the edge that is followed.", "HSE06": 0.66, "r²SCAN": 0.359, "TASK": 0.678, "LAK": 0.727}, {"member": "Sb", "note": "In HSE06, r²SCAN and TASK the undoped host has a valley further into the gap than the edge that is followed."}, {"member": "Te", "note": "In HSE06, r²SCAN and TASK the undoped host has a valley further into the gap than the edge that is followed."}, {"member": "Tl", "note": "In HSE06, r²SCAN and TASK the undoped host has a valley further into the gap than the edge that is followed."}, {"member": "Pb", "note": "In HSE06, r²SCAN and TASK other states lie between the host's edges, so the cell's own gap is narrower. In HSE06, r²SCAN and TASK the undoped host has a valley further into the gap than the edge that is followed.", "HSE06": 0.627, "r²SCAN": 0.328, "TASK": 0.645, "LAK": 0.681}, {"member": "Bi", "note": "In HSE06, r²SCAN and TASK the undoped host has a valley further into the gap than the edge that is followed."}], "agreement": {"margin": 0.01, "all methods": {"on_each_member's_sign": {"agree": 5, "disagree": 2, "too_close_to_tell": 1}, "on_each_pair's_order": {"agree": 27, "disagree": 1}}, "LAK against HSE06": {"on_each_member's_sign": {"agree": 7, "disagree": 1}, "on_each_pair's_order": {"agree": 27, "disagree": 1}, "mean_difference": -0.0353, "mean_absolute_difference_as_percent_of_the_mean_size": 19.6, "mean_absolute_difference_in_changes_between_members_as_percent_of_their_mean_size": 24.2}, "TASK against HSE06": {"on_each_member's_sign": {"agree": 5, "disagree": 2}, "on_each_pair's_order": {"agree": 21, "disagree": 0}, "mean_difference": -0.0864, "mean_absolute_difference_as_percent_of_the_mean_size": 31.2, "mean_absolute_difference_in_changes_between_members_as_percent_of_their_mean_size": 36.6}, "r²SCAN against HSE06": {"on_each_member's_sign": {"agree": 4, "disagree": 1, "too_close_to_tell": 1}, "on_each_pair's_order": {"agree": 15, "disagree": 0}, "mean_difference": -0.268, "mean_absolute_difference_as_percent_of_the_mean_size": 51.2, "mean_absolute_difference_in_changes_between_members_as_percent_of_their_mean_size": 17.6}}}, {"quantity": "the change in the gap between the host's band edges, at the undoped lattice, in eV", "methods_and_checks": ["Plane-wave PAW calculations in VASP 6.6.1 (our patched build) of ordered supercells with the undoped lattice, on r²SCAN's structures (with rVV10 in a layered host), with no spin–orbit coupling. Our own script unfolds their bands onto the host's. None of these functionals has the carriers' dynamical screening, which narrows a real doped crystal's gap, and only the hybrid has part of their exchange. The gap's narrowing by carriers missed our check: for Si in β-Ga₂O₃ and Zn in GaAs, HSE06 gave only about 12% of that inferred from measurements, and the meta-GGAs about 5%. It missed our check on the differences between one host's dopants. The array's shape matters. For 147 dopants in two shapes of cell, scaled to one concentration, r²SCAN's change of gap differed by a median of 0.012 eV (28% of it), and for one in ten by over 0.04 eV, or more than its own size. The edges are the host's own, at Γ and at L, and each is the mean of any states that the dopant splits, at one k-point of the cell. Its own states, a split-off one or another valley may lie further into the gap."], "members": [{"member": "Be", "note": "In HSE06, r²SCAN and TASK the undoped host has a valley further into the gap than the edge that is followed.", "HSE06": -0.09, "r²SCAN": -0.039, "TASK": -0.048, "LAK": -0.059}, {"member": "B", "note": "In HSE06, r²SCAN and TASK the undoped host has a valley further into the gap than the edge that is followed.", "HSE06": -0.051, "r²SCAN": -0.027, "TASK": -0.038, "LAK": -0.034}, {"member": "C", "note": "In HSE06, r²SCAN, TASK and LAK other states lie between the host's edges, so the cell's own gap is narrower. In HSE06, r²SCAN and TASK the undoped host has a valley further into the gap than the edge that is followed.", "HSE06": -0.068, "r²SCAN": -0.069, "TASK": -0.085, "LAK": -0.075}, {"member": "N", "note": "In HSE06, r²SCAN, TASK and LAK a band edge isn't well defined. In HSE06, r²SCAN and TASK the undoped host has a valley further into the gap than the edge that is followed."}, {"member": "O", "note": "It lowers its site's symmetry to the point group mm2. Another site or form lies close, and the other methods might prefer it. In r²SCAN and TASK its carriers are neither clearly free nor clearly bound. In HSE06, r²SCAN, TASK and LAK a band edge isn't well defined. In HSE06, r²SCAN and TASK the undoped host has a valley further into the gap than the edge that is followed."}, {"member": "Mg", "note": "In HSE06, r²SCAN, TASK and LAK its effect on the Fermi level is uncertain. In HSE06, r²SCAN and TASK the undoped host has a valley further into the gap than the edge that is followed. In HSE06, r²SCAN, TASK and LAK it mixes so much with the band that its mass is rough.", "HSE06": -0.185, "r²SCAN": -0.127, "TASK": -0.135, "LAK": -0.15}, {"member": "Al", "note": "In HSE06, r²SCAN and TASK the undoped host has a valley further into the gap than the edge that is followed.", "HSE06": -0.032, "r²SCAN": -0.008, "TASK": -0.008, "LAK": -0.016}, {"member": "Si", "note": "In TASK other states lie between the host's edges, so the cell's own gap is narrower. In HSE06, r²SCAN and TASK the undoped host has a valley further into the gap than the edge that is followed.", "HSE06": 0.013, "r²SCAN": 0.012, "TASK": 0.013, "LAK": 0.013}, {"member": "P", "note": "In HSE06, r²SCAN and TASK the undoped host has a valley further into the gap than the edge that is followed.", "HSE06": -0.046, "r²SCAN": -0.026, "TASK": -0.034, "LAK": -0.031}, {"member": "S", "note": "In HSE06, r²SCAN, TASK and LAK its carriers are neither clearly free nor clearly bound. In HSE06 a band edge isn't well defined. In HSE06, r²SCAN and TASK the undoped host has a valley further into the gap than the edge that is followed.", "r²SCAN": -0.009, "TASK": -0.022, "LAK": -0.023}, {"member": "Ti", "note": "In HSE06, r²SCAN and LAK other states lie between the host's edges, so the cell's own gap is narrower. In HSE06 and r²SCAN the undoped host has a valley further into the gap than the edge that is followed.", "HSE06": 0.217, "r²SCAN": 0.234, "LAK": 0.208}, {"member": "V", "note": "In HSE06, r²SCAN, TASK and LAK it has a moment. In HSE06, r²SCAN and TASK the undoped host has a valley further into the gap than the edge that is followed.", "HSE06": 0.142, "r²SCAN": 0.195, "TASK": 0.184, "LAK": 0.159}, {"member": "Mn", "note": "In HSE06, r²SCAN, TASK and LAK it has a moment. In HSE06, r²SCAN, TASK and LAK its carriers are neither clearly free nor clearly bound. In HSE06, r²SCAN, TASK and LAK a band edge isn't well defined. In HSE06, r²SCAN and TASK the undoped host has a valley further into the gap than the edge that is followed."}, {"member": "Zn", "note": "In HSE06, r²SCAN, TASK and LAK its effect on the Fermi level is uncertain. In HSE06, r²SCAN and TASK the undoped host has a valley further into the gap than the edge that is followed.", "HSE06": -0.161, "r²SCAN": -0.11, "TASK": -0.122, "LAK": -0.136}, {"member": "Ga", "note": "In HSE06, r²SCAN and TASK the undoped host has a valley further into the gap than the edge that is followed.", "HSE06": -0.048, "r²SCAN": -0.025, "TASK": -0.027, "LAK": -0.034}, {"member": "As", "note": "In HSE06, r²SCAN and TASK the undoped host has a valley further into the gap than the edge that is followed.", "HSE06": -0.043, "r²SCAN": -0.022, "TASK": -0.027, "LAK": -0.027}, {"member": "Se", "note": "In HSE06, r²SCAN, TASK and LAK its carriers are neither clearly free nor clearly bound. In HSE06 a band edge isn't well defined. In HSE06, r²SCAN and TASK the undoped host has a valley further into the gap than the edge that is followed.", "r²SCAN": -0.01, "TASK": -0.022, "LAK": -0.023}, {"member": "Cd", "note": "In HSE06, r²SCAN, TASK and LAK its effect on the Fermi level is uncertain. In HSE06, r²SCAN and TASK the undoped host has a valley further into the gap than the edge that is followed. In HSE06, r²SCAN, TASK and LAK it mixes so much with the band that its mass is rough.", "HSE06": -0.256, "r²SCAN": -0.202, "TASK": -0.221, "LAK": -0.237}, {"member": "In", "note": "In HSE06, r²SCAN and TASK the undoped host has a valley further into the gap than the edge that is followed.", "HSE06": -0.092, "r²SCAN": -0.07, "TASK": -0.077, "LAK": -0.085}, {"member": "Sn", "note": "In HSE06, r²SCAN and TASK other states lie between the host's edges, so the cell's own gap is narrower. In HSE06, r²SCAN and TASK the undoped host has a valley further into the gap than the edge that is followed.", "HSE06": -0.002, "r²SCAN": -0.002, "TASK": -0.005, "LAK": -0.005}, {"member": "Sb", "note": "In HSE06, r²SCAN and TASK the undoped host has a valley further into the gap than the edge that is followed.", "HSE06": -0.021, "r²SCAN": 0.0, "TASK": -0.008, "LAK": -0.008}, {"member": "Te", "note": "In HSE06, r²SCAN and TASK the undoped host has a valley further into the gap than the edge that is followed.", "HSE06": -0.049, "r²SCAN": -0.009, "TASK": -0.025, "LAK": -0.028}, {"member": "Tl", "note": "In HSE06, r²SCAN and TASK the undoped host has a valley further into the gap than the edge that is followed.", "HSE06": -0.13, "r²SCAN": -0.107, "TASK": -0.122, "LAK": -0.132}, {"member": "Pb", "note": "In HSE06, r²SCAN and TASK other states lie between the host's edges, so the cell's own gap is narrower. In HSE06, r²SCAN and TASK the undoped host has a valley further into the gap than the edge that is followed.", "HSE06": -0.037, "r²SCAN": -0.037, "TASK": -0.047, "LAK": -0.047}, {"member": "Bi", "note": "In HSE06, r²SCAN and TASK the undoped host has a valley further into the gap than the edge that is followed.", "HSE06": -0.059, "r²SCAN": -0.036, "TASK": -0.053, "LAK": -0.05}], "agreement": {"margin": 0.01, "all methods": {"on_each_member's_sign": {"agree": 16, "disagree": 0, "too_close_to_tell": 6}, "on_each_pair's_order": {"agree": 182, "disagree": 4, "too_close_to_tell": 45}}, "LAK against r²SCAN": {"on_each_member's_sign": {"agree": 16, "disagree": 0, "too_close_to_tell": 6}, "on_each_pair's_order": {"agree": 194, "disagree": 0, "too_close_to_tell": 37}, "mean_difference": -0.0148, "mean_absolute_difference_as_percent_of_the_mean_size": 23.8, "mean_absolute_difference_in_changes_between_members_as_percent_of_their_mean_size": 12.8}, "TASK against r²SCAN": {"on_each_member's_sign": {"agree": 15, "disagree": 0, "too_close_to_tell": 6}, "on_each_pair's_order": {"agree": 173, "disagree": 0, "too_close_to_tell": 37}, "mean_difference": -0.00957, "mean_absolute_difference_as_percent_of_the_mean_size": 17.8, "mean_absolute_difference_in_changes_between_members_as_percent_of_their_mean_size": 8.8}, "HSE06 against r²SCAN": {"on_each_member's_sign": {"agree": 16, "disagree": 0, "too_close_to_tell": 4}, "on_each_pair's_order": {"agree": 157, "disagree": 3, "too_close_to_tell": 30}, "mean_difference": -0.0261, "mean_absolute_difference_as_percent_of_the_mean_size": 38.8, "mean_absolute_difference_in_changes_between_members_as_percent_of_their_mean_size": 22.1}}}, {"quantity": "the change in the gap once the lattice is free, in eV", "methods_and_checks": ["Plane-wave PAW calculations in VASP 6.6.1 (our patched build) of ordered supercells with the undoped lattice, on r²SCAN's structures (with rVV10 in a layered host), with no spin–orbit coupling. Our own script unfolds their bands onto the host's. None of these functionals has the carriers' dynamical screening, which narrows a real doped crystal's gap, and only the hybrid has part of their exchange. The gap's narrowing by carriers missed our check: for Si in β-Ga₂O₃ and Zn in GaAs, HSE06 gave only about 12% of that inferred from measurements, and the meta-GGAs about 5%. It missed our check on the differences between one host's dopants. The array's shape matters. For 147 dopants in two shapes of cell, scaled to one concentration, r²SCAN's change of gap differed by a median of 0.012 eV (28% of it), and for one in ten by over 0.04 eV, or more than its own size. The edges are the host's own, at Γ and at L, and each is the mean of any states that the dopant splits, at one k-point of the cell. Its own states, a split-off one or another valley may lie further into the gap. To that is added the undoped host's change of gap, in r²SCAN, under the strain that would free the doped cell."], "members": [{"member": "Be", "note": "In HSE06, r²SCAN and TASK the undoped host has a valley further into the gap than the edge that is followed.", "HSE06": -0.064, "r²SCAN": -0.013, "TASK": -0.022, "LAK": -0.033}, {"member": "B", "note": "In HSE06, r²SCAN and TASK the undoped host has a valley further into the gap than the edge that is followed.", "HSE06": 0.0, "r²SCAN": 0.023, "TASK": 0.012, "LAK": 0.017}, {"member": "C", "note": "In HSE06, r²SCAN, TASK and LAK other states lie between the host's edges, so the cell's own gap is narrower. In HSE06, r²SCAN and TASK the undoped host has a valley further into the gap than the edge that is followed.", "HSE06": -0.01, "r²SCAN": -0.011, "TASK": -0.027, "LAK": -0.017}, {"member": "N", "note": "In HSE06, r²SCAN, TASK and LAK a band edge isn't well defined. In HSE06, r²SCAN and TASK the undoped host has a valley further into the gap than the edge that is followed."}, {"member": "O", "note": "It lowers its site's symmetry to the point group mm2. Another site or form lies close, and the other methods might prefer it. In r²SCAN and TASK its carriers are neither clearly free nor clearly bound. In HSE06, r²SCAN, TASK and LAK a band edge isn't well defined. In HSE06, r²SCAN and TASK the undoped host has a valley further into the gap than the edge that is followed."}, {"member": "Mg", "note": "In HSE06, r²SCAN, TASK and LAK its effect on the Fermi level is uncertain. In HSE06, r²SCAN and TASK the undoped host has a valley further into the gap than the edge that is followed. In HSE06, r²SCAN, TASK and LAK it mixes so much with the band that its mass is rough.", "HSE06": -0.208, "r²SCAN": -0.149, "TASK": -0.157, "LAK": -0.173}, {"member": "Al", "note": "In HSE06, r²SCAN and TASK the undoped host has a valley further into the gap than the edge that is followed.", "HSE06": -0.037, "r²SCAN": -0.013, "TASK": -0.013, "LAK": -0.021}, {"member": "Si", "note": "In TASK other states lie between the host's edges, so the cell's own gap is narrower. In HSE06, r²SCAN and TASK the undoped host has a valley further into the gap than the edge that is followed.", "HSE06": 0.02, "r²SCAN": 0.02, "TASK": 0.02, "LAK": 0.021}, {"member": "P", "note": "In HSE06, r²SCAN and TASK the undoped host has a valley further into the gap than the edge that is followed.", "HSE06": -0.052, "r²SCAN": -0.032, "TASK": -0.04, "LAK": -0.038}, {"member": "S", "note": "In HSE06, r²SCAN, TASK and LAK its carriers are neither clearly free nor clearly bound. In HSE06 a band edge isn't well defined. In HSE06, r²SCAN and TASK the undoped host has a valley further into the gap than the edge that is followed.", "r²SCAN": -0.025, "TASK": -0.038, "LAK": -0.039}, {"member": "Ti", "note": "In HSE06, r²SCAN and LAK other states lie between the host's edges, so the cell's own gap is narrower. In HSE06 and r²SCAN the undoped host has a valley further into the gap than the edge that is followed.", "HSE06": 0.201, "r²SCAN": 0.218, "LAK": 0.192}, {"member": "V", "note": "In HSE06, r²SCAN, TASK and LAK it has a moment. In HSE06, r²SCAN and TASK the undoped host has a valley further into the gap than the edge that is followed.", "HSE06": 0.132, "r²SCAN": 0.185, "TASK": 0.174, "LAK": 0.149}, {"member": "Mn", "note": "In HSE06, r²SCAN, TASK and LAK it has a moment. In HSE06, r²SCAN, TASK and LAK its carriers are neither clearly free nor clearly bound. In HSE06, r²SCAN, TASK and LAK a band edge isn't well defined. In HSE06, r²SCAN and TASK the undoped host has a valley further into the gap than the edge that is followed."}, {"member": "Zn", "note": "In HSE06, r²SCAN, TASK and LAK its effect on the Fermi level is uncertain. In HSE06, r²SCAN and TASK the undoped host has a valley further into the gap than the edge that is followed.", "HSE06": -0.16, "r²SCAN": -0.109, "TASK": -0.12, "LAK": -0.135}, {"member": "Ga", "note": "In HSE06, r²SCAN and TASK the undoped host has a valley further into the gap than the edge that is followed.", "HSE06": -0.048, "r²SCAN": -0.025, "TASK": -0.028, "LAK": -0.034}, {"member": "As", "note": "In HSE06, r²SCAN and TASK the undoped host has a valley further into the gap than the edge that is followed.", "HSE06": -0.062, "r²SCAN": -0.041, "TASK": -0.046, "LAK": -0.046}, {"member": "Se", "note": "In HSE06, r²SCAN, TASK and LAK its carriers are neither clearly free nor clearly bound. In HSE06 a band edge isn't well defined. In HSE06, r²SCAN and TASK the undoped host has a valley further into the gap than the edge that is followed.", "r²SCAN": -0.04, "TASK": -0.051, "LAK": -0.052}, {"member": "Cd", "note": "In HSE06, r²SCAN, TASK and LAK its effect on the Fermi level is uncertain. In HSE06, r²SCAN and TASK the undoped host has a valley further into the gap than the edge that is followed. In HSE06, r²SCAN, TASK and LAK it mixes so much with the band that its mass is rough.", "HSE06": -0.279, "r²SCAN": -0.225, "TASK": -0.244, "LAK": -0.26}, {"member": "In", "note": "In HSE06, r²SCAN and TASK the undoped host has a valley further into the gap than the edge that is followed.", "HSE06": -0.118, "r²SCAN": -0.096, "TASK": -0.102, "LAK": -0.111}, {"member": "Sn", "note": "In HSE06, r²SCAN and TASK other states lie between the host's edges, so the cell's own gap is narrower. In HSE06, r²SCAN and TASK the undoped host has a valley further into the gap than the edge that is followed.", "HSE06": -0.027, "r²SCAN": -0.028, "TASK": -0.03, "LAK": -0.031}, {"member": "Sb", "note": "In HSE06, r²SCAN and TASK the undoped host has a valley further into the gap than the edge that is followed.", "HSE06": -0.064, "r²SCAN": -0.043, "TASK": -0.051, "LAK": -0.051}, {"member": "Te", "note": "In HSE06, r²SCAN and TASK the undoped host has a valley further into the gap than the edge that is followed.", "HSE06": -0.103, "r²SCAN": -0.063, "TASK": -0.079, "LAK": -0.081}, {"member": "Tl", "note": "In HSE06, r²SCAN and TASK the undoped host has a valley further into the gap than the edge that is followed.", "HSE06": -0.16, "r²SCAN": -0.138, "TASK": -0.153, "LAK": -0.162}, {"member": "Pb", "note": "In HSE06, r²SCAN and TASK other states lie between the host's edges, so the cell's own gap is narrower. In HSE06, r²SCAN and TASK the undoped host has a valley further into the gap than the edge that is followed.", "HSE06": -0.072, "r²SCAN": -0.072, "TASK": -0.082, "LAK": -0.083}, {"member": "Bi", "note": "In HSE06, r²SCAN and TASK the undoped host has a valley further into the gap than the edge that is followed.", "HSE06": -0.112, "r²SCAN": -0.089, "TASK": -0.106, "LAK": -0.104}], "agreement": {"margin": 0.01, "all methods": {"on_each_member's_sign": {"agree": 20, "disagree": 0, "too_close_to_tell": 2}, "on_each_pair's_order": {"agree": 197, "disagree": 4, "too_close_to_tell": 30}}, "LAK against r²SCAN": {"on_each_member's_sign": {"agree": 22, "disagree": 0}, "on_each_pair's_order": {"agree": 208, "disagree": 0, "too_close_to_tell": 23}, "mean_difference": -0.0148, "mean_absolute_difference_as_percent_of_the_mean_size": 19.8, "mean_absolute_difference_in_changes_between_members_as_percent_of_their_mean_size": 11.6}, "TASK against r²SCAN": {"on_each_member's_sign": {"agree": 21, "disagree": 0}, "on_each_pair's_order": {"agree": 187, "disagree": 0, "too_close_to_tell": 23}, "mean_difference": -0.00948, "mean_absolute_difference_as_percent_of_the_mean_size": 13.8, "mean_absolute_difference_in_changes_between_members_as_percent_of_their_mean_size": 7.6}, "HSE06 against r²SCAN": {"on_each_member's_sign": {"agree": 18, "disagree": 0, "too_close_to_tell": 2}, "on_each_pair's_order": {"agree": 167, "disagree": 3, "too_close_to_tell": 20}, "mean_difference": -0.0261, "mean_absolute_difference_as_percent_of_the_mean_size": 33.0, "mean_absolute_difference_in_changes_between_members_as_percent_of_their_mean_size": 20.1}}}, {"quantity": "the Fermi level's depth into the valence band, in eV", "methods_and_checks": ["Plane-wave PAW calculations in VASP 6.6.1 (our patched build) of ordered supercells with the undoped lattice, on r²SCAN's structures (with rVV10 in a layered host), with no spin–orbit coupling. Our own script unfolds their bands onto the host's. The rise of the absorption edge, or of the Fermi level over the valence edge, missed our check: for 10 donors in oxides and GaN, HSE06's was always above the measured one, by a median of 0.24 eV, or 82%, and the meta-GGAs' by 0.23 to 0.29 eV. It had the right order in 39 of the 41 pairs of one lab's samples that differ by over 0.05 eV. Between two shapes of cell, for 120 donors and acceptors in r²SCAN, the dopant's effect on the Fermi level differed by a median of 0.006 eV (2% of its depth), and for one in ten by over 0.04 eV (9%). Its effect on the mass differed by under 4% of the mass for nine in ten."], "members": [{"member": "Be", "note": "In HSE06, r²SCAN and TASK the undoped host has a valley further into the gap than the edge that is followed.", "HSE06": 0.487, "TASK": 0.529, "LAK": 0.473}, {"member": "B", "note": "In HSE06, r²SCAN and TASK the undoped host has a valley further into the gap than the edge that is followed.", "HSE06": 0.32, "TASK": 0.355, "LAK": 0.316}, {"member": "Mg", "note": "In HSE06, r²SCAN, TASK and LAK its effect on the Fermi level is uncertain. In HSE06, r²SCAN and TASK the undoped host has a valley further into the gap than the edge that is followed. In HSE06, r²SCAN, TASK and LAK it mixes so much with the band that its mass is rough.", "HSE06": 0.403, "TASK": 0.439, "LAK": 0.388}, {"member": "Al", "note": "In HSE06, r²SCAN and TASK the undoped host has a valley further into the gap than the edge that is followed.", "HSE06": 0.317, "TASK": 0.35, "LAK": 0.312}, {"member": "V", "note": "In HSE06, r²SCAN, TASK and LAK it has a moment. In HSE06, r²SCAN and TASK the undoped host has a valley further into the gap than the edge that is followed.", "HSE06": 0.237, "TASK": 0.249, "LAK": 0.23}, {"member": "Zn", "note": "In HSE06, r²SCAN, TASK and LAK its effect on the Fermi level is uncertain. In HSE06, r²SCAN and TASK the undoped host has a valley further into the gap than the edge that is followed.", "HSE06": 0.455, "TASK": 0.496, "LAK": 0.438}, {"member": "Ga", "note": "In HSE06, r²SCAN and TASK the undoped host has a valley further into the gap than the edge that is followed.", "HSE06": 0.321, "TASK": 0.355, "LAK": 0.316}, {"member": "Cd", "note": "In HSE06, r²SCAN, TASK and LAK its effect on the Fermi level is uncertain. In HSE06, r²SCAN and TASK the undoped host has a valley further into the gap than the edge that is followed. In HSE06, r²SCAN, TASK and LAK it mixes so much with the band that its mass is rough.", "HSE06": 0.428, "TASK": 0.46, "LAK": 0.405}, {"member": "In", "note": "In HSE06, r²SCAN and TASK the undoped host has a valley further into the gap than the edge that is followed.", "HSE06": 0.311, "TASK": 0.343, "LAK": 0.303}, {"member": "Tl", "note": "In HSE06, r²SCAN and TASK the undoped host has a valley further into the gap than the edge that is followed.", "HSE06": 0.306, "TASK": 0.336, "LAK": 0.296}]}, {"quantity": "the holes' optical mass, in free electron masses", "methods_and_checks": ["Plane-wave PAW calculations in VASP 6.6.1 (our patched build) of ordered supercells with the undoped lattice, on r²SCAN's structures (with rVV10 in a layered host), with no spin–orbit coupling. Our own script unfolds their bands onto the host's. The masses missed our check against measured plasma energies: for 10 pairs of host and dopant, HSE06's median error was 32%, and the meta-GGAs' 19 to 34%. In HSE06, Mo in In₂O₃ got no mass, and counts as a miss. P in Ge was within 1%, Sn in In₂O₃ about 10% too light, C in GaAs 45% too heavy, and Nb in SrTiO₃ 65% too light. Two labs' masses for Al in ZnO themselves differ by a factor of 1.8. Between two shapes of cell, for 120 donors and acceptors in r²SCAN, the dopant's effect on the Fermi level differed by a median of 0.006 eV (2% of its depth), and for one in ten by over 0.04 eV (9%). Its effect on the mass differed by under 4% of the mass for nine in ten."], "members": [{"member": "Be", "note": "In HSE06, r²SCAN and TASK the undoped host has a valley further into the gap than the edge that is followed.", "HSE06": 0.31, "r²SCAN": 0.314, "TASK": 0.296, "LAK": 0.325}, {"member": "B", "note": "In HSE06, r²SCAN and TASK the undoped host has a valley further into the gap than the edge that is followed.", "HSE06": 0.287, "r²SCAN": 0.285, "TASK": 0.265, "LAK": 0.294}, {"member": "Mg", "note": "In HSE06, r²SCAN, TASK and LAK its effect on the Fermi level is uncertain. In HSE06, r²SCAN and TASK the undoped host has a valley further into the gap than the edge that is followed. In HSE06, r²SCAN, TASK and LAK it mixes so much with the band that its mass is rough.", "HSE06": 0.349, "r²SCAN": 0.355, "TASK": 0.34, "LAK": 0.374}, {"member": "Al", "note": "In HSE06, r²SCAN and TASK the undoped host has a valley further into the gap than the edge that is followed.", "HSE06": 0.286, "r²SCAN": 0.285, "TASK": 0.266, "LAK": 0.294}, {"member": "V", "note": "In HSE06, r²SCAN, TASK and LAK it has a moment. In HSE06, r²SCAN and TASK the undoped host has a valley further into the gap than the edge that is followed.", "HSE06": 0.348, "r²SCAN": 0.36, "TASK": 0.339, "LAK": 0.37}, {"member": "Zn", "note": "In HSE06, r²SCAN, TASK and LAK its effect on the Fermi level is uncertain. In HSE06, r²SCAN and TASK the undoped host has a valley further into the gap than the edge that is followed.", "HSE06": 0.311, "r²SCAN": 0.315, "TASK": 0.3, "LAK": 0.329}, {"member": "Ga", "note": "In HSE06, r²SCAN and TASK the undoped host has a valley further into the gap than the edge that is followed.", "HSE06": 0.283, "r²SCAN": 0.281, "TASK": 0.262, "LAK": 0.291}, {"member": "Cd", "note": "In HSE06, r²SCAN, TASK and LAK its effect on the Fermi level is uncertain. In HSE06, r²SCAN and TASK the undoped host has a valley further into the gap than the edge that is followed. In HSE06, r²SCAN, TASK and LAK it mixes so much with the band that its mass is rough.", "HSE06": 0.326, "r²SCAN": 0.331, "TASK": 0.318, "LAK": 0.349}, {"member": "In", "note": "In HSE06, r²SCAN and TASK the undoped host has a valley further into the gap than the edge that is followed.", "HSE06": 0.285, "r²SCAN": 0.284, "TASK": 0.265, "LAK": 0.294}, {"member": "Tl", "note": "In HSE06, r²SCAN and TASK the undoped host has a valley further into the gap than the edge that is followed.", "HSE06": 0.285, "r²SCAN": 0.283, "TASK": 0.265, "LAK": 0.294}], "agreement": {"margin": 0.03, "all methods": {"on_each_member's_sign": {"agree": 10, "disagree": 0}, "on_each_pair's_order": {"agree": 19, "disagree": 0, "too_close_to_tell": 26}}, "r²SCAN against HSE06": {"on_each_member's_sign": {"agree": 10, "disagree": 0}, "on_each_pair's_order": {"agree": 19, "disagree": 0, "too_close_to_tell": 26}, "mean_difference": 0.0023, "mean_absolute_difference_as_percent_of_the_mean_size": 1.3, "mean_absolute_difference_in_changes_between_members_as_percent_of_their_mean_size": null}, "TASK against HSE06": {"on_each_member's_sign": {"agree": 10, "disagree": 0}, "on_each_pair's_order": {"agree": 19, "disagree": 0, "too_close_to_tell": 26}, "mean_difference": -0.0154, "mean_absolute_difference_as_percent_of_the_mean_size": 5.0, "mean_absolute_difference_in_changes_between_members_as_percent_of_their_mean_size": null}, "LAK against HSE06": {"on_each_member's_sign": {"agree": 10, "disagree": 0}, "on_each_pair's_order": {"agree": 19, "disagree": 0, "too_close_to_tell": 26}, "mean_difference": 0.0144, "mean_absolute_difference_as_percent_of_the_mean_size": 4.7, "mean_absolute_difference_in_changes_between_members_as_percent_of_their_mean_size": null}}}, {"quantity": "the holes' optical mass over that of the undoped host's rigid bands with as many, less one, in %", "methods_and_checks": ["Plane-wave PAW calculations in VASP 6.6.1 (our patched build) of ordered supercells with the undoped lattice, on r²SCAN's structures (with rVV10 in a layered host), with no spin–orbit coupling. Our own script unfolds their bands onto the host's. Between two shapes of cell, for 120 donors and acceptors in r²SCAN, the dopant's effect on the Fermi level differed by a median of 0.006 eV (2% of its depth), and for one in ten by over 0.04 eV (9%). Its effect on the mass differed by under 4% of the mass for nine in ten."], "members": [{"member": "Be", "note": "In HSE06, r²SCAN and TASK the undoped host has a valley further into the gap than the edge that is followed.", "HSE06": -1.0, "r²SCAN": 1.0, "TASK": 1.0, "LAK": 1.0}, {"member": "B", "note": "In HSE06, r²SCAN and TASK the undoped host has a valley further into the gap than the edge that is followed.", "HSE06": 0.0, "r²SCAN": 1.0, "TASK": 1.0, "LAK": 1.0}, {"member": "Mg", "note": "In HSE06, r²SCAN, TASK and LAK its effect on the Fermi level is uncertain. In HSE06, r²SCAN and TASK the undoped host has a valley further into the gap than the edge that is followed. In HSE06, r²SCAN, TASK and LAK it mixes so much with the band that its mass is rough.", "HSE06": 11.0, "r²SCAN": 14.0, "TASK": 16.0, "LAK": 16.0}, {"member": "Al", "note": "In HSE06, r²SCAN and TASK the undoped host has a valley further into the gap than the edge that is followed.", "HSE06": 0.0, "r²SCAN": 1.0, "TASK": 1.0, "LAK": 1.0}, {"member": "V", "note": "In HSE06, r²SCAN, TASK and LAK it has a moment. In HSE06, r²SCAN and TASK the undoped host has a valley further into the gap than the edge that is followed.", "HSE06": 22.0, "r²SCAN": 28.0, "TASK": 29.0, "LAK": 27.0}, {"member": "Zn", "note": "In HSE06, r²SCAN, TASK and LAK its effect on the Fermi level is uncertain. In HSE06, r²SCAN and TASK the undoped host has a valley further into the gap than the edge that is followed.", "HSE06": -1.0, "r²SCAN": 1.0, "TASK": 2.0, "LAK": 2.0}, {"member": "Ga", "note": "In HSE06, r²SCAN and TASK the undoped host has a valley further into the gap than the edge that is followed.", "HSE06": -1.0, "r²SCAN": 0.0, "TASK": 0.0, "LAK": 0.0}, {"member": "Cd", "note": "In HSE06, r²SCAN, TASK and LAK its effect on the Fermi level is uncertain. In HSE06, r²SCAN and TASK the undoped host has a valley further into the gap than the edge that is followed. In HSE06, r²SCAN, TASK and LAK it mixes so much with the band that its mass is rough.", "HSE06": 4.0, "r²SCAN": 6.0, "TASK": 8.0, "LAK": 8.0}, {"member": "In", "note": "In HSE06, r²SCAN and TASK the undoped host has a valley further into the gap than the edge that is followed.", "HSE06": 0.0, "r²SCAN": 1.0, "TASK": 1.0, "LAK": 1.0}, {"member": "Tl", "note": "In HSE06, r²SCAN and TASK the undoped host has a valley further into the gap than the edge that is followed.", "HSE06": 0.0, "r²SCAN": 1.0, "TASK": 1.0, "LAK": 1.0}], "agreement": {"margin": 8.0, "all methods": {"on_each_member's_sign": {"agree": 2, "disagree": 0, "too_close_to_tell": 8}, "on_each_pair's_order": {"agree": 16, "disagree": 0, "too_close_to_tell": 29}}, "r²SCAN against HSE06": {"on_each_member's_sign": {"agree": 2, "disagree": 0, "too_close_to_tell": 8}, "on_each_pair's_order": {"agree": 16, "disagree": 0, "too_close_to_tell": 29}, "mean_difference": 2.0, "mean_absolute_difference_as_percent_of_the_mean_size": null, "mean_absolute_difference_in_changes_between_members_as_percent_of_their_mean_size": null}, "TASK against HSE06": {"on_each_member's_sign": {"agree": 2, "disagree": 0, "too_close_to_tell": 8}, "on_each_pair's_order": {"agree": 16, "disagree": 0, "too_close_to_tell": 29}, "mean_difference": 2.6, "mean_absolute_difference_as_percent_of_the_mean_size": null, "mean_absolute_difference_in_changes_between_members_as_percent_of_their_mean_size": null}, "LAK against HSE06": {"on_each_member's_sign": {"agree": 2, "disagree": 0, "too_close_to_tell": 8}, "on_each_pair's_order": {"agree": 16, "disagree": 0, "too_close_to_tell": 29}, "mean_difference": 2.4, "mean_absolute_difference_as_percent_of_the_mean_size": null, "mean_absolute_difference_in_changes_between_members_as_percent_of_their_mean_size": null}}}, {"quantity": "the lattice's mean linear strain over the dopants' density, in Å³", "methods_and_checks": [{"for": ["Be", "B", "C", "N", "O", "Mg", "Al", "Si", "Ti", "V", "Mn", "Zn", "Ga", "Cd", "In", "Sn", "Tl", "Pb"], "about": "r²SCAN in VASP 6.6.1 (our patched build): the stress of an ordered supercell, relaxed at the undoped lattice, over the host's stiffness. Against measured lattices, for 17 dopants in Si, Ge, diamond, GaAs, GaSb and two oxides, the median error in the strain over the dopants' density was 0.25 Å³, or 9%, with every sign right, which passed our check. In those oxides, Nb's in SrTiO₃ was 1% too large, and Sn's in In₂O₃ 37% too small. It has no layered host."}, {"for": ["P", "S", "As", "Se", "Sb", "Te", "Bi"], "about": "r²SCAN in VASP 6.6.1 (our patched build): the stress of an ordered supercell, relaxed at the undoped lattice, over the host's stiffness. Against measured lattices, for 17 dopants in Si, Ge, diamond, GaAs, GaSb and two oxides, the median error in the strain over the dopants' density was 0.25 Å³, or 9%, with every sign right, which passed our check. In those oxides, Nb's in SrTiO₃ was 1% too large, and Sn's in In₂O₃ 37% too small. It has no layered host. "}], "members": [{"member": "Be", "note": "In HSE06, r²SCAN and TASK the undoped host has a valley further into the gap than the edge that is followed.", "r²SCAN": -3.74}, {"member": "B", "note": "In HSE06, r²SCAN and TASK the undoped host has a valley further into the gap than the edge that is followed.", "r²SCAN": -7.25}, {"member": "C", "note": "In HSE06, r²SCAN, TASK and LAK other states lie between the host's edges, so the cell's own gap is narrower. In HSE06, r²SCAN and TASK the undoped host has a valley further into the gap than the edge that is followed.", "r²SCAN": -8.47}, {"member": "N", "note": "In HSE06, r²SCAN, TASK and LAK a band edge isn't well defined. In HSE06, r²SCAN and TASK the undoped host has a valley further into the gap than the edge that is followed.", "r²SCAN": -7.05}, {"member": "O", "note": "It lowers its site's symmetry to the point group mm2. Another site or form lies close, and the other methods might prefer it. In r²SCAN and TASK its carriers are neither clearly free nor clearly bound. In HSE06, r²SCAN, TASK and LAK a band edge isn't well defined. In HSE06, r²SCAN and TASK the undoped host has a valley further into the gap than the edge that is followed.", "r²SCAN": -3.88}, {"member": "Mg", "note": "In HSE06, r²SCAN, TASK and LAK its effect on the Fermi level is uncertain. In HSE06, r²SCAN and TASK the undoped host has a valley further into the gap than the edge that is followed. In HSE06, r²SCAN, TASK and LAK it mixes so much with the band that its mass is rough.", "r²SCAN": 3.26}, {"member": "Al", "note": "In HSE06, r²SCAN and TASK the undoped host has a valley further into the gap than the edge that is followed.", "r²SCAN": 0.69}, {"member": "Si", "note": "In TASK other states lie between the host's edges, so the cell's own gap is narrower. In HSE06, r²SCAN and TASK the undoped host has a valley further into the gap than the edge that is followed.", "r²SCAN": -1.07}, {"member": "P", "note": "In HSE06, r²SCAN and TASK the undoped host has a valley further into the gap than the edge that is followed.", "r²SCAN": 0.89}, {"member": "S", "note": "In HSE06, r²SCAN, TASK and LAK its carriers are neither clearly free nor clearly bound. In HSE06 a band edge isn't well defined. In HSE06, r²SCAN and TASK the undoped host has a valley further into the gap than the edge that is followed.", "r²SCAN": 2.38}, {"member": "Ti", "note": "In HSE06, r²SCAN and LAK other states lie between the host's edges, so the cell's own gap is narrower. In HSE06 and r²SCAN the undoped host has a valley further into the gap than the edge that is followed.", "r²SCAN": 2.43}, {"member": "V", "note": "In HSE06, r²SCAN, TASK and LAK it has a moment. In HSE06, r²SCAN and TASK the undoped host has a valley further into the gap than the edge that is followed.", "r²SCAN": 1.45}, {"member": "Mn", "note": "In HSE06, r²SCAN, TASK and LAK it has a moment. In HSE06, r²SCAN, TASK and LAK its carriers are neither clearly free nor clearly bound. In HSE06, r²SCAN, TASK and LAK a band edge isn't well defined. In HSE06, r²SCAN and TASK the undoped host has a valley further into the gap than the edge that is followed.", "r²SCAN": 0.76}, {"member": "Zn", "note": "In HSE06, r²SCAN, TASK and LAK its effect on the Fermi level is uncertain. In HSE06, r²SCAN and TASK the undoped host has a valley further into the gap than the edge that is followed.", "r²SCAN": -0.15}, {"member": "Ga", "note": "In HSE06, r²SCAN and TASK the undoped host has a valley further into the gap than the edge that is followed.", "r²SCAN": 0.05}, {"member": "As", "note": "In HSE06, r²SCAN and TASK the undoped host has a valley further into the gap than the edge that is followed.", "r²SCAN": 2.72}, {"member": "Se", "note": "In HSE06, r²SCAN, TASK and LAK its carriers are neither clearly free nor clearly bound. In HSE06 a band edge isn't well defined. In HSE06, r²SCAN and TASK the undoped host has a valley further into the gap than the edge that is followed.", "r²SCAN": 4.22}, {"member": "Cd", "note": "In HSE06, r²SCAN, TASK and LAK its effect on the Fermi level is uncertain. In HSE06, r²SCAN and TASK the undoped host has a valley further into the gap than the edge that is followed. In HSE06, r²SCAN, TASK and LAK it mixes so much with the band that its mass is rough.", "r²SCAN": 3.29}, {"member": "In", "note": "In HSE06, r²SCAN and TASK the undoped host has a valley further into the gap than the edge that is followed.", "r²SCAN": 3.71}, {"member": "Sn", "note": "In HSE06, r²SCAN and TASK other states lie between the host's edges, so the cell's own gap is narrower. In HSE06, r²SCAN and TASK the undoped host has a valley further into the gap than the edge that is followed.", "r²SCAN": 3.68}, {"member": "Sb", "note": "In HSE06, r²SCAN and TASK the undoped host has a valley further into the gap than the edge that is followed.", "r²SCAN": 6.21}, {"member": "Te", "note": "In HSE06, r²SCAN and TASK the undoped host has a valley further into the gap than the edge that is followed.", "r²SCAN": 7.73}, {"member": "Tl", "note": "In HSE06, r²SCAN and TASK the undoped host has a valley further into the gap than the edge that is followed.", "r²SCAN": 4.4}, {"member": "Pb", "note": "In HSE06, r²SCAN and TASK other states lie between the host's edges, so the cell's own gap is narrower. In HSE06, r²SCAN and TASK the undoped host has a valley further into the gap than the edge that is followed.", "r²SCAN": 5.09}, {"member": "Bi", "note": "In HSE06, r²SCAN and TASK the undoped host has a valley further into the gap than the edge that is followed.", "r²SCAN": 7.73}]}, {"quantity": "the scattering potential for holes, in eV Å³", "methods_and_checks": ["Plane-wave PAW calculations in VASP 6.6.1 (our patched build) of ordered supercells with the undoped lattice, on r²SCAN's structures (with rVV10 in a layered host), with no spin–orbit coupling. Our own script unfolds their bands onto the host's. The array folds host states near the valence edge onto each other, and the dopant's self-consistent potential mixes them. The scattering potential is the root-mean-square matrix element between those that first become nearly level, about 0.38 eV from the edge and 0.55 Å⁻¹ apart, times the cell's volume. Where a second band is nearly level at the same wavevector, the mean includes the element with it too, which may be zero by symmetry. In the Born approximation the rate of scattering between them goes as its square. It isn't a mobility, and says nothing of scattering between other states. It's left out where the dopant mixes them strongly with further levels. It hasn't been checked against measurements."], "members": [{"member": "Be", "note": "In HSE06, r²SCAN and TASK the undoped host has a valley further into the gap than the edge that is followed.", "HSE06": 67.0, "r²SCAN": 62.0, "TASK": 71.0, "LAK": 68.0}, {"member": "B", "note": "In HSE06, r²SCAN and TASK the undoped host has a valley further into the gap than the edge that is followed.", "HSE06": 42.0, "r²SCAN": 41.0, "TASK": 42.0, "LAK": 42.0}, {"member": "Mg", "note": "In HSE06, r²SCAN, TASK and LAK its effect on the Fermi level is uncertain. In HSE06, r²SCAN and TASK the undoped host has a valley further into the gap than the edge that is followed. In HSE06, r²SCAN, TASK and LAK it mixes so much with the band that its mass is rough.", "HSE06": 170.0, "r²SCAN": 160.0, "TASK": 170.0, "LAK": 170.0}, {"member": "Al", "note": "In HSE06, r²SCAN and TASK the undoped host has a valley further into the gap than the edge that is followed.", "HSE06": 46.0, "r²SCAN": 46.0, "TASK": 49.0, "LAK": 47.0}, {"member": "V", "note": "In HSE06, r²SCAN, TASK and LAK it has a moment. In HSE06, r²SCAN and TASK the undoped host has a valley further into the gap than the edge that is followed.", "HSE06": 68.0, "LAK": 62.0}, {"member": "Zn", "note": "In HSE06, r²SCAN, TASK and LAK its effect on the Fermi level is uncertain. In HSE06, r²SCAN and TASK the undoped host has a valley further into the gap than the edge that is followed.", "HSE06": 130.0, "r²SCAN": 120.0, "TASK": 140.0, "LAK": 130.0}, {"member": "Ga", "note": "In HSE06, r²SCAN and TASK the undoped host has a valley further into the gap than the edge that is followed.", "HSE06": 50.0, "r²SCAN": 49.0, "TASK": 53.0, "LAK": 52.0}, {"member": "Cd", "note": "In HSE06, r²SCAN, TASK and LAK its effect on the Fermi level is uncertain. In HSE06, r²SCAN and TASK the undoped host has a valley further into the gap than the edge that is followed. In HSE06, r²SCAN, TASK and LAK it mixes so much with the band that its mass is rough.", "HSE06": 200.0, "r²SCAN": 180.0, "TASK": 200.0}, {"member": "In", "note": "In HSE06, r²SCAN and TASK the undoped host has a valley further into the gap than the edge that is followed.", "HSE06": 95.0, "r²SCAN": 93.0, "TASK": 100.0, "LAK": 100.0}, {"member": "Tl", "note": "In HSE06, r²SCAN and TASK the undoped host has a valley further into the gap than the edge that is followed.", "HSE06": 120.0, "r²SCAN": 120.0, "TASK": 130.0, "LAK": 130.0}], "agreement": {"margin": 10.0, "all methods": {"on_each_member's_sign": {"agree": 10, "disagree": 0}, "on_each_pair's_order": {"agree": 38, "disagree": 0, "too_close_to_tell": 6}}, "r²SCAN against HSE06": {"on_each_member's_sign": {"agree": 9, "disagree": 0}, "on_each_pair's_order": {"agree": 32, "disagree": 0, "too_close_to_tell": 4}, "mean_difference": -5.44, "mean_absolute_difference_as_percent_of_the_mean_size": 5.3, "mean_absolute_difference_in_changes_between_members_as_percent_of_their_mean_size": 10.8}, "TASK against HSE06": {"on_each_member's_sign": {"agree": 9, "disagree": 0}, "on_each_pair's_order": {"agree": 32, "disagree": 0, "too_close_to_tell": 4}, "mean_difference": 3.89, "mean_absolute_difference_as_percent_of_the_mean_size": 3.8, "mean_absolute_difference_in_changes_between_members_as_percent_of_their_mean_size": 6.7}, "LAK against HSE06": {"on_each_member's_sign": {"agree": 9, "disagree": 0}, "on_each_pair's_order": {"agree": 30, "disagree": 0, "too_close_to_tell": 6}, "mean_difference": 1.44, "mean_absolute_difference_as_percent_of_the_mean_size": 3.2, "mean_absolute_difference_in_changes_between_members_as_percent_of_their_mean_size": 9.0}}}, {"quantity": "the scattering potential for electrons, in eV Å³", "methods_and_checks": ["Plane-wave PAW calculations in VASP 6.6.1 (our patched build) of ordered supercells with the undoped lattice, on r²SCAN's structures (with rVV10 in a layered host), with no spin–orbit coupling. Our own script unfolds their bands onto the host's. The array folds host states near the conduction edge onto each other, and the dopant's self-consistent potential mixes them. The scattering potential is the root-mean-square matrix element between those that first become nearly level, about 0.02 eV from the edge and 0.96 Å⁻¹ apart, times the cell's volume. Where a second band is nearly level at the same wavevector, the mean includes the element with it too, which may be zero by symmetry. In the Born approximation the rate of scattering between them goes as its square. It isn't a mobility, and says nothing of scattering between other states. It's left out where the dopant mixes them strongly with further levels. It hasn't been checked against measurements."], "members": [{"member": "C", "note": "In HSE06, r²SCAN, TASK and LAK other states lie between the host's edges, so the cell's own gap is narrower. In HSE06, r²SCAN and TASK the undoped host has a valley further into the gap than the edge that is followed.", "HSE06": 210.0, "r²SCAN": 220.0, "TASK": 240.0, "LAK": 230.0}, {"member": "Si", "note": "In TASK other states lie between the host's edges, so the cell's own gap is narrower. In HSE06, r²SCAN and TASK the undoped host has a valley further into the gap than the edge that is followed.", "HSE06": 16.0, "r²SCAN": 17.0, "TASK": 23.0, "LAK": 15.0}, {"member": "P", "note": "In HSE06, r²SCAN and TASK the undoped host has a valley further into the gap than the edge that is followed.", "HSE06": 110.0, "r²SCAN": 100.0, "TASK": 100.0, "LAK": 110.0}, {"member": "S", "note": "In HSE06, r²SCAN, TASK and LAK its carriers are neither clearly free nor clearly bound. In HSE06 a band edge isn't well defined. In HSE06, r²SCAN and TASK the undoped host has a valley further into the gap than the edge that is followed.", "r²SCAN": 200.0, "TASK": 210.0}, {"member": "Ti", "note": "In HSE06, r²SCAN and LAK other states lie between the host's edges, so the cell's own gap is narrower. In HSE06 and r²SCAN the undoped host has a valley further into the gap than the edge that is followed.", "HSE06": 93.0}, {"member": "As", "note": "In HSE06, r²SCAN and TASK the undoped host has a valley further into the gap than the edge that is followed.", "HSE06": 110.0, "r²SCAN": 98.0, "TASK": 110.0, "LAK": 100.0}, {"member": "Sn", "note": "In HSE06, r²SCAN and TASK other states lie between the host's edges, so the cell's own gap is narrower. In HSE06, r²SCAN and TASK the undoped host has a valley further into the gap than the edge that is followed.", "HSE06": 60.0, "r²SCAN": 59.0, "TASK": 63.0, "LAK": 58.0}, {"member": "Sb", "note": "In HSE06, r²SCAN and TASK the undoped host has a valley further into the gap than the edge that is followed.", "HSE06": 6.0, "r²SCAN": 7.0, "TASK": 5.0}, {"member": "Te", "note": "In HSE06, r²SCAN and TASK the undoped host has a valley further into the gap than the edge that is followed.", "r²SCAN": 52.0, "TASK": 55.0}, {"member": "Pb", "note": "In HSE06, r²SCAN and TASK other states lie between the host's edges, so the cell's own gap is narrower. In HSE06, r²SCAN and TASK the undoped host has a valley further into the gap than the edge that is followed.", "HSE06": 42.0, "r²SCAN": 40.0, "TASK": 38.0, "LAK": 35.0}, {"member": "Bi", "note": "In HSE06, r²SCAN and TASK the undoped host has a valley further into the gap than the edge that is followed.", "HSE06": 26.0, "r²SCAN": 22.0, "TASK": 31.0, "LAK": 36.0}], "agreement": {"margin": 10.0, "all methods": {"on_each_member's_sign": {"agree": 9, "disagree": 0, "too_close_to_tell": 1}, "on_each_pair's_order": {"agree": 40, "disagree": 0, "too_close_to_tell": 5}}, "TASK against r²SCAN": {"on_each_member's_sign": {"agree": 9, "disagree": 0, "too_close_to_tell": 1}, "on_each_pair's_order": {"agree": 40, "disagree": 0, "too_close_to_tell": 5}, "mean_difference": 6.0, "mean_absolute_difference_as_percent_of_the_mean_size": 8.3, "mean_absolute_difference_in_changes_between_members_as_percent_of_their_mean_size": 9.7}, "HSE06 against r²SCAN": {"on_each_member's_sign": {"agree": 7, "disagree": 0, "too_close_to_tell": 1}, "on_each_pair's_order": {"agree": 25, "disagree": 0, "too_close_to_tell": 3}, "mean_difference": 2.12, "mean_absolute_difference_as_percent_of_the_mean_size": 7.3, "mean_absolute_difference_in_changes_between_members_as_percent_of_their_mean_size": 10.5}, "LAK against r²SCAN": {"on_each_member's_sign": {"agree": 7, "disagree": 0}, "on_each_pair's_order": {"agree": 18, "disagree": 0, "too_close_to_tell": 3}, "mean_difference": 4.0, "mean_absolute_difference_as_percent_of_the_mean_size": 7.9, "mean_absolute_difference_in_changes_between_members_as_percent_of_their_mean_size": 11.2}}}, {"quantity": "the Fermi level's depth into the conduction band, in eV", "methods_and_checks": ["Plane-wave PAW calculations in VASP 6.6.1 (our patched build) of ordered supercells with the undoped lattice, on r²SCAN's structures (with rVV10 in a layered host), with no spin–orbit coupling. Our own script unfolds their bands onto the host's. The rise of the absorption edge, or of the Fermi level over the valence edge, missed our check: for 10 donors in oxides and GaN, HSE06's was always above the measured one, by a median of 0.24 eV, or 82%, and the meta-GGAs' by 0.23 to 0.29 eV. It had the right order in 39 of the 41 pairs of one lab's samples that differ by over 0.05 eV. Between two shapes of cell, for 120 donors and acceptors in r²SCAN, the dopant's effect on the Fermi level differed by a median of 0.006 eV (2% of its depth), and for one in ten by over 0.04 eV (9%). Its effect on the mass differed by under 4% of the mass for nine in ten."], "members": [{"member": "P", "note": "In HSE06, r²SCAN and TASK the undoped host has a valley further into the gap than the edge that is followed.", "HSE06": 0.375, "r²SCAN": 0.38, "TASK": 0.385, "LAK": 0.341}, {"member": "As", "note": "In HSE06, r²SCAN and TASK the undoped host has a valley further into the gap than the edge that is followed.", "HSE06": 0.373, "r²SCAN": 0.378, "TASK": 0.378, "LAK": 0.337}, {"member": "Sb", "note": "In HSE06, r²SCAN and TASK the undoped host has a valley further into the gap than the edge that is followed.", "HSE06": 0.404, "r²SCAN": 0.407, "TASK": 0.417, "LAK": 0.371}, {"member": "Bi", "note": "In HSE06, r²SCAN and TASK the undoped host has a valley further into the gap than the edge that is followed.", "HSE06": 0.399, "r²SCAN": 0.404, "TASK": 0.406, "LAK": 0.36}], "agreement": {"margin": 0.03, "all methods": {"on_each_member's_sign": {"agree": 4, "disagree": 0}, "on_each_pair's_order": {"agree": 0, "disagree": 0, "too_close_to_tell": 6}}, "r²SCAN against HSE06": {"on_each_member's_sign": {"agree": 4, "disagree": 0}, "on_each_pair's_order": {"agree": 0, "disagree": 0, "too_close_to_tell": 6}, "mean_difference": 0.0045, "mean_absolute_difference_as_percent_of_the_mean_size": 1.2, "mean_absolute_difference_in_changes_between_members_as_percent_of_their_mean_size": null}, "TASK against HSE06": {"on_each_member's_sign": {"agree": 4, "disagree": 0}, "on_each_pair's_order": {"agree": 1, "disagree": 0, "too_close_to_tell": 5}, "mean_difference": 0.00875, "mean_absolute_difference_as_percent_of_the_mean_size": 2.3, "mean_absolute_difference_in_changes_between_members_as_percent_of_their_mean_size": null}, "LAK against HSE06": {"on_each_member's_sign": {"agree": 4, "disagree": 0}, "on_each_pair's_order": {"agree": 1, "disagree": 0, "too_close_to_tell": 5}, "mean_difference": -0.0355, "mean_absolute_difference_as_percent_of_the_mean_size": 9.2, "mean_absolute_difference_in_changes_between_members_as_percent_of_their_mean_size": null}}}, {"quantity": "the electrons' optical mass, in free electron masses", "methods_and_checks": ["Plane-wave PAW calculations in VASP 6.6.1 (our patched build) of ordered supercells with the undoped lattice, on r²SCAN's structures (with rVV10 in a layered host), with no spin–orbit coupling. Our own script unfolds their bands onto the host's. The masses missed our check against measured plasma energies: for 10 pairs of host and dopant, HSE06's median error was 32%, and the meta-GGAs' 19 to 34%. In HSE06, Mo in In₂O₃ got no mass, and counts as a miss. P in Ge was within 1%, Sn in In₂O₃ about 10% too light, C in GaAs 45% too heavy, and Nb in SrTiO₃ 65% too light. Two labs' masses for Al in ZnO themselves differ by a factor of 1.8. Between two shapes of cell, for 120 donors and acceptors in r²SCAN, the dopant's effect on the Fermi level differed by a median of 0.006 eV (2% of its depth), and for one in ten by over 0.04 eV (9%). Its effect on the mass differed by under 4% of the mass for nine in ten."], "members": [{"member": "P", "note": "In HSE06, r²SCAN and TASK the undoped host has a valley further into the gap than the edge that is followed.", "HSE06": 0.171, "r²SCAN": 0.174, "TASK": 0.172, "LAK": 0.187}, {"member": "As", "note": "In HSE06, r²SCAN and TASK the undoped host has a valley further into the gap than the edge that is followed.", "HSE06": 0.171, "r²SCAN": 0.172, "TASK": 0.172, "LAK": 0.187}, {"member": "Sb", "note": "In HSE06, r²SCAN and TASK the undoped host has a valley further into the gap than the edge that is followed.", "HSE06": 0.165, "r²SCAN": 0.166, "TASK": 0.165, "LAK": 0.178}, {"member": "Bi", "note": "In HSE06, r²SCAN and TASK the undoped host has a valley further into the gap than the edge that is followed.", "HSE06": 0.169, "r²SCAN": 0.17, "TASK": 0.174, "LAK": 0.188}], "agreement": {"margin": 0.01, "all methods": {"on_each_member's_sign": {"agree": 4, "disagree": 0}, "on_each_pair's_order": {"agree": 0, "disagree": 0, "too_close_to_tell": 6}}, "r²SCAN against HSE06": {"on_each_member's_sign": {"agree": 4, "disagree": 0}, "on_each_pair's_order": {"agree": 0, "disagree": 0, "too_close_to_tell": 6}, "mean_difference": 0.0015, "mean_absolute_difference_as_percent_of_the_mean_size": 0.9, "mean_absolute_difference_in_changes_between_members_as_percent_of_their_mean_size": null}, "TASK against HSE06": {"on_each_member's_sign": {"agree": 4, "disagree": 0}, "on_each_pair's_order": {"agree": 0, "disagree": 0, "too_close_to_tell": 6}, "mean_difference": 0.00175, "mean_absolute_difference_as_percent_of_the_mean_size": 1.0, "mean_absolute_difference_in_changes_between_members_as_percent_of_their_mean_size": null}, "LAK against HSE06": {"on_each_member's_sign": {"agree": 4, "disagree": 0}, "on_each_pair's_order": {"agree": 0, "disagree": 0, "too_close_to_tell": 6}, "mean_difference": 0.016, "mean_absolute_difference_as_percent_of_the_mean_size": 9.5, "mean_absolute_difference_in_changes_between_members_as_percent_of_their_mean_size": null}}}, {"quantity": "the electrons' optical mass over that of the undoped host's rigid bands with as many, less one, in %", "methods_and_checks": ["Plane-wave PAW calculations in VASP 6.6.1 (our patched build) of ordered supercells with the undoped lattice, on r²SCAN's structures (with rVV10 in a layered host), with no spin–orbit coupling. Our own script unfolds their bands onto the host's. Between two shapes of cell, for 120 donors and acceptors in r²SCAN, the dopant's effect on the Fermi level differed by a median of 0.006 eV (2% of its depth), and for one in ten by over 0.04 eV (9%). Its effect on the mass differed by under 4% of the mass for nine in ten."], "members": [{"member": "P", "note": "In HSE06, r²SCAN and TASK the undoped host has a valley further into the gap than the edge that is followed.", "HSE06": 3.0, "r²SCAN": 5.0, "TASK": 4.0, "LAK": 5.0}, {"member": "As", "note": "In HSE06, r²SCAN and TASK the undoped host has a valley further into the gap than the edge that is followed.", "HSE06": 3.0, "r²SCAN": 4.0, "TASK": 4.0, "LAK": 5.0}, {"member": "Sb", "note": "In HSE06, r²SCAN and TASK the undoped host has a valley further into the gap than the edge that is followed.", "HSE06": -1.0, "r²SCAN": 0.0, "TASK": 0.0, "LAK": 0.0}, {"member": "Bi", "note": "In HSE06, r²SCAN and TASK the undoped host has a valley further into the gap than the edge that is followed.", "HSE06": 2.0, "r²SCAN": 3.0, "TASK": 5.0, "LAK": 5.0}], "agreement": {"margin": 8.0, "all methods": {"on_each_member's_sign": {"agree": 0, "disagree": 0, "too_close_to_tell": 4}, "on_each_pair's_order": {"agree": 0, "disagree": 0, "too_close_to_tell": 6}}, "r²SCAN against HSE06": {"on_each_member's_sign": {"agree": 0, "disagree": 0, "too_close_to_tell": 4}, "on_each_pair's_order": {"agree": 0, "disagree": 0, "too_close_to_tell": 6}, "mean_difference": 1.25, "mean_absolute_difference_as_percent_of_the_mean_size": null, "mean_absolute_difference_in_changes_between_members_as_percent_of_their_mean_size": null}, "TASK against HSE06": {"on_each_member's_sign": {"agree": 0, "disagree": 0, "too_close_to_tell": 4}, "on_each_pair's_order": {"agree": 0, "disagree": 0, "too_close_to_tell": 6}, "mean_difference": 1.5, "mean_absolute_difference_as_percent_of_the_mean_size": null, "mean_absolute_difference_in_changes_between_members_as_percent_of_their_mean_size": null}, "LAK against HSE06": {"on_each_member's_sign": {"agree": 0, "disagree": 0, "too_close_to_tell": 4}, "on_each_pair's_order": {"agree": 0, "disagree": 0, "too_close_to_tell": 6}, "mean_difference": 2.0, "mean_absolute_difference_as_percent_of_the_mean_size": null, "mean_absolute_difference_in_changes_between_members_as_percent_of_their_mean_size": null}}}, {"quantity": "the rise of the vertical absorption edge with electrons, at the undoped lattice, in eV", "methods_and_checks": ["Plane-wave PAW calculations in VASP 6.6.1 (our patched build) of ordered supercells with the undoped lattice, on r²SCAN's structures (with rVV10 in a layered host), with no spin–orbit coupling. Our own script unfolds their bands onto the host's. None of these functionals has the carriers' dynamical screening, which narrows a real doped crystal's gap, and only the hybrid has part of their exchange. The rise of the absorption edge, or of the Fermi level over the valence edge, missed our check: for 10 donors in oxides and GaN, HSE06's was always above the measured one, by a median of 0.24 eV, or 82%, and the meta-GGAs' by 0.23 to 0.29 eV. It had the right order in 39 of the 41 pairs of one lab's samples that differ by over 0.05 eV."], "members": [{"member": "P", "note": "In HSE06, r²SCAN and TASK the undoped host has a valley further into the gap than the edge that is followed.", "HSE06": 0.379, "r²SCAN": 0.43, "TASK": 0.45, "LAK": 0.289}, {"member": "As", "note": "In HSE06, r²SCAN and TASK the undoped host has a valley further into the gap than the edge that is followed.", "HSE06": 0.38, "r²SCAN": 0.432, "TASK": 0.449, "LAK": 0.289}, {"member": "Sb", "note": "In HSE06, r²SCAN and TASK the undoped host has a valley further into the gap than the edge that is followed.", "HSE06": 0.433, "r²SCAN": 0.483, "TASK": 0.507, "LAK": 0.344}, {"member": "Bi", "note": "In HSE06, r²SCAN and TASK the undoped host has a valley further into the gap than the edge that is followed.", "HSE06": 0.391, "r²SCAN": 0.444, "TASK": 0.452, "LAK": 0.29}], "agreement": {"margin": 0.03, "all methods": {"on_each_member's_sign": {"agree": 4, "disagree": 0}, "on_each_pair's_order": {"agree": 3, "disagree": 0, "too_close_to_tell": 3}}, "r²SCAN against HSE06": {"on_each_member's_sign": {"agree": 4, "disagree": 0}, "on_each_pair's_order": {"agree": 3, "disagree": 0, "too_close_to_tell": 3}, "mean_difference": 0.0515, "mean_absolute_difference_as_percent_of_the_mean_size": 13.0, "mean_absolute_difference_in_changes_between_members_as_percent_of_their_mean_size": null}, "TASK against HSE06": {"on_each_member's_sign": {"agree": 4, "disagree": 0}, "on_each_pair's_order": {"agree": 3, "disagree": 0, "too_close_to_tell": 3}, "mean_difference": 0.0688, "mean_absolute_difference_as_percent_of_the_mean_size": 17.4, "mean_absolute_difference_in_changes_between_members_as_percent_of_their_mean_size": null}, "LAK against HSE06": {"on_each_member's_sign": {"agree": 4, "disagree": 0}, "on_each_pair's_order": {"agree": 3, "disagree": 0, "too_close_to_tell": 3}, "mean_difference": -0.0928, "mean_absolute_difference_as_percent_of_the_mean_size": 23.4, "mean_absolute_difference_in_changes_between_members_as_percent_of_their_mean_size": null}}}]}